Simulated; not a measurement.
{"formula": "HfGa2", "space_group": "I4_1/amd", "property": "Seebeck coefficient against doping and temperature", "of": {"carriers": "electrons"}, "method": {"name": "Boltzmann equation at a constant relaxation time, on HSE06's bands with spin–orbit coupling, as our own script fitted them to its levels and r²SCAN's", "program": "The DFT code and BoltzTraP2 26.3.1", "known_error": "In our tests on five undoped semimetals at 300 K, it had the wrong sign in two, and missed the measured coefficients by 8 to 79 μV/K, while it gave another, Fe₂VAl, a false gap of about 1 eV. In later tests with the DFT code on ScAs and WSi₂, whose bands overlap by over 1 eV, it had the right signs, and missed their small coefficients by up to 7 μV/K. Our only test on a doped crystal whose bands overlap by over 0.1 eV in r²SCAN was Cu₃SbSe₄, which is really a semiconductor, and there it missed measured coefficients by up to 370 μV/K. Our checks add no k-points between the lines that a note describes, so a value can occasionally be off by several times what they show, above all where many bands cross near an edge, as in a supercell."}, "notes": ["Each mass is that of one parabolic band with as many electrons and the same conductivity or Seebeck coefficient. Those are of the electrons alone, and count the undoped crystal's own among them. The Seebeck mass is null where no such band was found.", "The values without an axis are for grains of all orientations side by side.", "While one sign of carrier conducts, the coefficient depends on how the relaxation time changes with energy, and not on its length. The second set of values has scattering in proportion to the density of states, which in doped crystals missed measurements by more, nearly always falling short, and sometimes had the wrong sign. Among undoped semimetals it had the measured sign in CoSi, NbP, NbAs, TaAs and ScAs, but on r²SCAN's bands not in Fe₂VAl.", "Doping only moves the Fermi level in the static crystal's bands, which is crude at 10²¹ per cm³. Phonon drag and polarons are left out, and whether the crystal can be so doped or so heated isn't calculated."], "caution": "Some of these results are doubtful; see the notes after them.", "values": {"net_doping_per_cm3": [1e+18, 1e+19, 1e+20, 1e+21], "seebeck_coefficient_microvolt_per_K": {"300 K": [3, 3, 3, 3], "600 K": [7, 7, 8, 9], "900 K": [12, 12, 12, 15]}, "seebeck_coefficient_with_scattering_by_density_of_states_microvolt_per_K": {"300 K": [1, 1, 2, 7], "600 K": [5, 5, 6, 12], "900 K": [11, 11, 11, 17]}, "seebeck_coefficient_by_axis_microvolt_per_K": {"a": {"300 K": [4, 4, 4, 2], "600 K": [9, 9, 9, 10], "900 K": [15, 15, 15, 18]}, "c": {"300 K": [0, 0, 1, 3], "600 K": [0, 0, 1, 5], "900 K": [1, 1, 1, 6]}}, "conductivity_over_relaxation_time_1e18_per_ohm_m_s": {"300 K": [380, 380, 380, 380], "600 K": [390, 390, 380, 370], "900 K": [380, 380, 380, 370]}, "conductivity_over_relaxation_time_by_axis_1e18_per_ohm_m_s": {"a": {"300 K": [440, 440, 440, 430], "600 K": [450, 450, 450, 430], "900 K": [450, 450, 450, 430]}, "c": {"300 K": [260, 260, 260, 260], "600 K": [260, 260, 260, 250], "900 K": [250, 250, 250, 250]}}, "undoped_seebeck_coefficient_microvolt_per_K": {"300 K": 3, "600 K": 7, "900 K": 12}, "undoped_seebeck_coefficient_with_scattering_by_density_of_states_microvolt_per_K": {"300 K": 1, "600 K": 5, "900 K": 11}, "undoped_seebeck_coefficient_by_axis_microvolt_per_K": {"a": {"300 K": 4, "600 K": 9, "900 K": 15}, "c": {"300 K": 0, "600 K": 0, "900 K": 1}}, "undoped_conductivity_over_relaxation_time_1e18_per_ohm_m_s": {"300 K": 380, "600 K": 390, "900 K": 380}, "undoped_conductivity_over_relaxation_time_by_axis_1e18_per_ohm_m_s": {"a": {"300 K": 440, "600 K": 450, "900 K": 450}, "c": {"300 K": 260, "600 K": 260, "900 K": 250}}, "undoped_carriers_of_each_sign_per_cm3": {"300 K": 3.4e+21, "600 K": 3.4e+21, "900 K": 3.4e+21}, "fermi_level_above_the_conduction_band_bottom_eV": {"300 K": [1.38, 1.38, 1.39, 1.45], "600 K": [1.38, 1.38, 1.39, 1.45], "900 K": [1.38, 1.38, 1.39, 1.45]}, "conductivity_mass_in_electron_masses": {"300 K": [0.68, 0.68, 0.69, 0.72], "600 K": [0.67, 0.68, 0.68, 0.71], "900 K": [0.67, 0.67, 0.67, 0.7]}, "seebeck_mass_in_electron_masses": {"300 K": [null, null, null, 0.49], "600 K": [0.31, 0.31, 0.32, 0.47], "900 K": [0.37, 0.38, 0.39, 0.5]}, "overlap_of_these_bands_eV": 1.82}, "structure": {"origin_choice": 2, "cell": {"a": 4.032, "c": 25.369}, "sites": [["Hf", "8e", 0, 0.25, 0.2997], ["Ga", "8e", 0, 0.25, 0.1242], ["Ga", "8e", 0, 0.25, 0.7865]], "relaxed_in": "r²SCAN", "starting_structure": "a measured one from the Crystallography Open Database"}, "ground_state": {"method": "r²SCAN", "program": "dft", "energy_above_hull_meV_per_atom": 0, "magnetic_order": "none"}, "notes_on_the_results": {"notes": ["The bands are r²SCAN's, corrected by a fit to HSE06's own levels at 60 k-points. Near the edges the fit misses a point that is left out of it by about 20 meV, on average.", "The bands have an overlap of 1.82 eV. A narrow gap or an overlap can change much with the method, and these results with it.", "The sums count the calculated bands' states within 1.2 eV of the band edges, with BoltzTraP2's limit on the Fermi function's argument (fd._FD_XMAX) set to 60. For the second set, our script finds the mean squared velocity at each energy in bins of 0.005 meV, on up to eight randomly shifted k-meshes.", "BoltzTraP2 interpolated the bands from 2,397 k-points that symmetry leaves distinct, and misses further points in and around the overlap by about 6 meV. The crystal's lattice planes lie up to 12.7 Å apart, so each k-point near a band edge was put on a line of 12 across the zone, at right angles to those planes. As a check, the sums were repeated with lines of half as many, and with a Fourier series that is smoother from one line to the next, and on a coarser mesh of the interpolated bands, each time with other random shifts. That changes the given tables of Seebeck coefficients and conductivities by 2% or less, with a coefficient's size taken as at least 86 μV/K and at most 500.", "If the real crystal has a gap, even HSE06 may leave it too narrow or closed, since the structure was relaxed without one, which can move the bonds that set it.", "The undoped crystal's own electrons and holes change the coefficient by 10 μV/K or more up to 10²¹ per cm³ at 300 K, up to 10²¹ at 600 K and up to 10²¹ at 900 K, and the second set's often at heavier doping and lower temperature too. Those values, of which some even have their sign reversed, hang on the overlap, and on giving electrons and holes the same relaxation time.", "The undoped values hang on the overlap, and the coefficient above all on the assumption that electrons and holes have the same relaxation time.", "No doping that was calculated gives the coefficient the carriers' own sign, so they have no power factor."]}, "run_times": {"this_property": ["r²SCAN+SOC single point with band energies, 15 runs (12 atoms, 256 k-points): from 23 s (bands at 6 k-points) to 43 s (bands at 64 k-points) on 16 vCPUs (AMD EPYC), summing to 8.9 min.", "Gaussian-process model of a hybrid's correction to the bands, 5 runs: 1 to 3 s each on 4 vCPUs (AMD EPYC), summing to 10 s.", "HSE06+SOC single point with band energies, 9 runs (12 atoms, 25 k-points, bands at 6 k-points, light settings): 70 to 86 s each on 32 vCPUs (AMD EPYC), summing to 12 min.", "r²SCAN+SOC single point with band energies, 24 runs (12 atoms, 256 k-points): from 44 s to 9.1 min (both of those: bands at 72 k-points) on 16 vCPUs (Intel Xeon), summing to 63 min.", "BoltzTraP2, band interpolation and Boltzmann transport, 4 runs (12 atoms, 18 bands): from 93 s to 3.0 min (both of those: 2,397 irreducible k-points) on 4 vCPUs, summing to 8.6 min.", "Together these used 26 vCPU-hours."]}}